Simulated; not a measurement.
{"formula": "Na3RhPu3S8", "space_group": "R-3m", "property": "electric field gradients and quadrupole couplings", "method": {"name": "r²SCAN", "program": "dft", "known_error": "In our tests on 74 crystals, none a known magnet or with a U, 83 quadrupole couplings lay typically 10% from the measured ones, but small ones can be far off, and in four salts with nearly degenerate d orbitals Fe's Mössbauer splittings were mostly 1.6 to 3 times too large."}, "notes": ["The gradients are for atoms at rest. Vzz is the tensor's principal value of largest size. A coupling is the size of eQVzz/h, for the isotope's tabulated quadrupole moment Q (Stone, IAEA, INDC(NDS)-0833, 2021). A site's number counts its element's sites in the structure's order.", "Spin–orbit coupling is left out, which can move the gradients at and beside Pu. In our tests it moved some heavy elements' by next to nothing, and Bi's in Bi₂Se₃ by over half.", "The gradients are those of the magnetic state, whose order, uneven filling of the orbitals or slight distortion can give a site a gradient or an asymmetry that the structure's symmetry forbids. Where it makes a site's atoms differ, the largest is given. An NQR line leaves out the hyperfine field of that order, which would split it.", "The remaining notes are on the crystal's structure and ground state.", "A partly filled 5f shell has several states in r²SCAN, and a calculation can end in one that is up to 0.1 eV per atom above the lowest, with another gap and another ranking of the magnetic orders.", "r²SCAN can give a metal moments that are too large, or that the real one lacks, and can choose the wrong order."], "caution": "Some of these results are doubtful; see the notes after them.", "structure": {"cell": {"a": 7.839, "c": 20}, "sites": [["Na", "9d", 0.5, 0, 0.5], ["Rh", "3a", 0, 0, 0], ["Pu", "9e", 0.5, 0, 0], ["S", "6c", 0, 0, 0.2551], ["S", "18h", 0.1498, 0.8502, 0.0694]], "relaxed_in": "r²SCAN", "starting_structure": "a calculated one from the Alexandria database"}, "values": {"sites": {"Na": {"Vzz_1e21_V_per_m2": -0.39, "asymmetry": 0.7, "Vzz_axis": "at 68° to its shortest bond (to S)", "isotope": "23Na", "quadrupole_coupling_size_MHz": 0.98, "highest_NQR_line_MHz": 0.529}, "Rh": {"Vzz_1e21_V_per_m2": -3.84, "asymmetry": 0.0}, "Pu": {"Vzz_1e21_V_per_m2": null}, "S1": {"Vzz_1e21_V_per_m2": 0.23, "asymmetry": 0.0, "isotope": "33S", "quadrupole_coupling_size_MHz": 0.388, "highest_NQR_line_MHz": 0.194}, "S2": {"Vzz_1e21_V_per_m2": 9.18, "asymmetry": 0.05, "isotope": "33S", "quadrupole_coupling_size_MHz": 15.4, "highest_NQR_line_MHz": 7.71}}}, "ground_state": {"method": "r²SCAN", "program": "dft", "energy_above_hull_meV_per_atom": 48, "magnetic_order": "ferromagnetic", "kind_of_order_is_decided_in_this_method": false}, "notes_on_the_results": {"notes": ["In 10²¹ V/m², Vzz comes out as +25.2 (asymmetry 0.01) at Pu. That isn't given as a value, since the f shell may be partly filled, and this calculation can't be relied on for which of its orbitals are filled.", "At Rh, S1 and S2, a coarser mesh of k-points may change the gradient by up to a quarter, or by 0.04 × 10²¹ V/m² where it is small.", "The remaining notes are on the crystal's structure and ground state.", "The ground state's moments on plutonium are the spins alone, without the orbital moments that spin–orbit coupling brings. The real moments on plutonium, and their order, may be quite different, or they may vanish.", "The magnetic order is undecided, since the lowest states are too close to rank with confidence.", "The ground state's Fermi level lies about 0.3 eV above a gap of about 0.3 eV, with 2 electrons between them for every 15 atoms, and less than 0.1 eV below a gap of about 0.4 eV, with 1 hole between them for every 15 atoms. r²SCAN puts the filled 5f levels of plutonium too high and the empty ones too low, which can close a gap, and then makes its magnetic order unreliable."]}, "run_times": {"this_property": ["r²SCAN single point with electric field gradients, 2 runs (15 atoms, spin-polarised): 33 s (320 k-points) and 59 s (8×8×8 k-mesh) on 16 vCPUs (Intel Xeon)."]}}